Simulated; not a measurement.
{"formula": "BaSrIr", "space_group": "P2_1/m", "property": "magnetic ground state among collinear orders", "method": {"name": "r²SCAN+rVV10", "program": "dft", "known_error": "On metals with no moment on V to Ni or in an f shell in our tests, it told rightly whether a magnet has a net moment or is an antiferromagnet in 4 of 7, gave moments to 7 of 18 that have no magnetic order, and made weak magnets' moments several times too large. Its competing phases and elements may have used any of our builds. Put on one zero, their energies agreed within 0.13 meV per atom in nine of ten, but about one magnetic run in fifty ended in another state."}, "notes": ["The moments are spins alone, and a site's is that within a sphere whose radius is about 0.4 of its atom's shortest bond."], "caution": "Some of these results are doubtful; see the notes after them.", "structure": {"cell": {"a": 5.928, "b": 4.592, "c": 9.019, "beta": 103.5}, "sites": [["Ba", "2e", 0.1953, 0.25, 0.3235], ["Sr", "2e", 0.3517, 0.25, 0.8487], ["Ir", "2e", 0.9312, 0.25, 0.9852]], "relaxed_in": "r²SCAN+rVV10", "starting_structure": "a calculated one from the Alexandria database"}, "values": {"magnetic_order": "antiferromagnetic", "kind_of_order_is_decided_in_this_method": true, "net_moment_μB_per_formula_unit": 0.0, "site_moments_μB": {"Ba": [0.01, -0.01], "Sr": [0.01, -0.01], "Ir": [0.01, -0.01]}, "list_of_orders": [{"order": "spins opposed in all of the Ba–Sr pairs at 3.98 Å and none of the Ba–Ba pairs at 4.57 Å", "energy_meV_per_magnetic_atom": -19.6}, {"order": "spins opposed in none of the Ir–Ir pairs at 2.43 Å, all of the Ir–Sr pairs at 3.04 Å, none of the Ba–Ir pairs at 3.09 Å, all of the Ba–Sr pairs at 3.98 Å and none of the Ba–Ba pairs at 4.57 Å", "energy_meV_per_magnetic_atom": -8.7}, {"order": "spins opposed in all of the Ba–Ba pairs at 4.57 Å", "energy_meV_per_magnetic_atom": -3.0}, {"order": "parallel spins", "energy_meV_per_magnetic_atom": 0}]}, "ground_state": {"method": "r²SCAN+rVV10", "program": "dft", "energy_above_hull_meV_per_atom": 36}, "notes_on_the_results": {"notes": ["By their coarse meshes of k-points, the list's energies can be several meV off.", "Spins are parallel out to 4.59 Å, and opposed in all of the Ir–Ir pairs at 5.67 Å and in all at 5.93 Å. Each spin is spread over several atoms or lies between them. The spin density's absolute value adds up to 0.59 μB per formula unit, and the moments within atomic spheres, without their signs, to 0.04. The state that counts as parallel spins has a net moment of 0.33 μB per formula unit, though part of that state's own spin density is opposed, so that its absolute value adds up to 0.63. DFT often gives a metal weak moments that the real one lacks, so this one's may not be real.", "This is the lowest state found from 20 collinear starts. The list's distances and energies, per Ir, are from rougher runs with fewer k-points, on the structure relaxed from parallel spins. The order that ends lowest has none of Ir–Ir at 2.43 Å, none of Ir–Sr at 3.04 Å, all of Ba–Ir at 3.09 Å, all of Ba–Sr at 3.98 Å and none of Ba–Ba at 4.57 Å opposed. With the two compared states relaxed and with the full k-points, this state lies 21 meV per Ir below parallel spins. Most of the moment lies outside the spheres of the atoms that count as magnetic, so these energies aren't couplings between those atoms' spins. The list leaves out the starts that lost their opposed spins, or that were compared only on other k-points, and some higher states. With the full k-points, the start that is lowest in the list ends 1.1 meV per Ir above this order, before either is relaxed.", "Its bands and formation energy have no values with spin–orbit coupling, since the run with it ended with other moments than the run without, which may or may not be the coupling's doing.", "In a separate calculation of its elastic constants at 0 K, a strain lowered the structure's energy, so it came out mechanically unstable. These values are for it undistorted. That separate calculation had parallel spins, on the nearly identical structure to which they relax."]}}